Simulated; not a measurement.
{"formula": "ZnGa4As4S", "space_group": "R3m", "property": "lattice thermal conductivity", "of": {"temperature_K": 600}, "method": {"name": "the phonons' Boltzmann equation with three-phonon, four-phonon and isotope scattering, and wave-like tunnelling between branches, on forces from r²SCAN", "program": "The DFT code, phono3py 4.13 and FourPhonon 1.3, with our own scripts for the force constants", "known_error": "In our test of r²SCAN near 300 K on 44 crystals that are bonded in three dimensions, it lay typically 13% above single crystals' measured values and 50% above polycrystals', and one in ten was off by a factor of 2."}, "notes": ["The crystal is taken as perfectly ordered, and any mixing of its elements on one kind of site, as in a solid solution, would usually lower the conductivity, and greatly if their masses differ widely.", "The conductivity is a mean over directions, for the perfect lattice as it is at 0 K, whether or not that survives to this temperature.", "The force constants were fitted to the forces in 142 randomly displaced supercells, with Born charges found by perturbation theory with r²SCAN.", "The strongest bonds set the cubic forces' share, which says little of a loosely held atom.", "The carriers' medians are weighted by the heat that each mode carries, and that of the free path needn't be the product of the other two. These medians follow whichever modes still carry the heat, so more scattering can raise them.", "Branches are counted from the lowest at each wavevector.", "The phonons' mesh has 867 wavevectors, and a listed mode's share of the heat is that of all its equivalent wavevectors together. The modes nearest Γ also stand for the longer waves that the mesh misses, so their shares, and those of the lowest frequencies, depend on the mesh. The four-phonon rates are sampled at random, so the lifetime and share of a mode that is scattered mostly that way can be far off.", "Tunnelling between branches is in the conductivity, and is left out of the shares of the heat and of the medians.", "The grains' walls are taken to scatter every phonon. The values by axis within one grain have the bulk crystal's tunnelling.", "An element's sites are numbered in the order in which the structure lists them.", "Wavevectors q are in the reciprocal axes of the conventional cell."], "values": {"conductivity_W_per_m_K": 9.2, "conductivity_by_axis_W_per_m_K": {"a": 9.9, "b": 9.9, "c": 7.8}, "isotopically_pure_conductivity_W_per_m_K": 9.3, "conductivity_in_100_nm_grains_W_per_m_K": 5.0, "conductivity_by_axis_within_one_100_nm_grain_W_per_m_K": {"a": 5.6, "b": 5.6, "c": 3.8}, "frequency_below_which_heat_is_carried_in_100_nm_grains_cm-1": {"50%": 70, "90%": 136}, "percent_of_heat_by_the_lowest_three_branches_in_100_nm_grains": 42, "lattice_thermal_diffusivity_mm2_per_s": 5.0, "isochoric_heat_capacity_MJ_per_m3_K": 1.83, "heat_carriers": {"median_free_path_nm": 85, "median_speed_km_per_s": 2.6, "median_lifetime_ps": 32, "percent_of_heat_capacity_that_carries_half_the_heat": 1.0}, "frequency_below_which_heat_is_carried_cm-1": {"50%": 49, "90%": 111}, "percent_of_heat_by_frequency_cm-1": {"0 to 20": 10, "20 to 40": 27, "40 to 60": 25, "60 to 80": 15, "80 to 100": 10, "100 to 120": 6, "120 to 140": 3, "140 to 160": 1, "over 160": 4}, "percent_of_heat_by_branch": {"1": 26, "2": 19, "3": 13, "4": 6, "5": 9, "6": 2, "7 to 30": 26}, "modes_that_carry_the_most_heat": [{"branch": 3, "at": "q = (1/17, 0, 0)", "equivalent_wavevectors": 6, "frequency_cm-1": 31, "speed_km_per_s": 5.3, "lifetime_ps": 71, "percent_of_heat": 4.6}, {"branch": 1, "at": "q = (1/17, 0, 0)", "equivalent_wavevectors": 6, "frequency_cm-1": 15, "speed_km_per_s": 2.9, "lifetime_ps": 220, "percent_of_heat": 4.3}, {"branch": 2, "at": "q = (1/17, 0, 0)", "equivalent_wavevectors": 6, "frequency_cm-1": 17, "speed_km_per_s": 3.1, "lifetime_ps": 160, "percent_of_heat": 3.3}, {"branch": 1, "at": "q = (0, 1/17, 1)", "equivalent_wavevectors": 6, "frequency_cm-1": 21, "speed_km_per_s": 2.3, "lifetime_ps": 230, "percent_of_heat": 3.0}, {"branch": 5, "at": "q = (0, 1/17, 1)", "equivalent_wavevectors": 6, "frequency_cm-1": 46, "speed_km_per_s": 4.9, "lifetime_ps": 41, "percent_of_heat": 2.4}, {"branch": 4, "at": "q = (1/17, 0, 1)", "equivalent_wavevectors": 6, "frequency_cm-1": 43, "speed_km_per_s": 4.2, "lifetime_ps": 52, "percent_of_heat": 2.2}, {"branch": 1, "at": "q = (1/17, 1/17, 1)", "equivalent_wavevectors": 12, "frequency_cm-1": 35, "speed_km_per_s": 3.1, "lifetime_ps": 57, "percent_of_heat": 2.1}, {"branch": 1, "at": "q = (1/17, 0, 1)", "equivalent_wavevectors": 6, "frequency_cm-1": 27, "speed_km_per_s": 3.1, "lifetime_ps": 84, "percent_of_heat": 2.0}], "heat_capacity_weighted_anharmonic_linewidth_percent_of_frequency": 2.3, "cubic_forces_at_classical_thermal_displacements_percent_of_harmonic": 24, "four_phonon_percent_of_heat_carrying_phonons_scattering": 17, "tunnelling_percent_of_conductivity": 3}, "structure": {"cell": {"a": 3.977, "c": 48.6}, "sites": [["Zn", "3a", 0, 0, 0], ["Ga", "3a", 0, 0, 0.1994], ["Ga", "3a", 0, 0, 0.3978], ["Ga", "3a", 0, 0, 0.6003], ["Ga", "3a", 0, 0, 0.7985], ["As", "3a", 0, 0, 0.1486], ["As", "3a", 0, 0, 0.5496], ["As", "3a", 0, 0, 0.7477], ["As", "3a", 0, 0, 0.9505], ["S", "3a", 0, 0, 0.3501]], "relaxed_in": "r²SCAN", "starting_structure": "a calculated one, made by putting other elements into a structure from the Materials Project or the Crystallography Open Database and relaxing it with the learned potential PET-OMat"}, "ground_state": {"method": "r²SCAN", "program": "dft", "energy_above_hull_meV_per_atom": 22, "magnetic_order": "none"}, "notes_on_the_results": {"notes": ["The conductivity would be 21% higher without four-phonon scattering, and 1% lower in the relaxation-time approximation.", "Our own correction for the longest sound waves, which phono3py's mesh samples poorly, gives 12% of the conductivity.", "Tunnelling isn't calculated again for the mean values without four-phonon scattering, with one isotope of each element and in grains, but is held at 0.25 W/(m K).", "By the fitted force constants, the lowest optical mode at Γ is 45 cm⁻¹, moving the atoms mostly perpendicular to c, with 50% of its kinetic energy on As (20% on As3 and 17% on As4) and 49% on Ga (19% on Ga2 and 18% on Ga3); and the lowest mode of the waves that double the cell, at q = (0, 0, 3/2), is 25 cm⁻¹, moving the atoms mostly perpendicular to c, with 51% of its kinetic energy on As (18% on As1 and 17% on As2) and 49% on Ga (17% on Ga4 and 17% on Ga1). Under 40 cm⁻¹ the fit can be off by tens of cm⁻¹, and can hide a weak instability.", "A separate calculation of its harmonic spectrum, by frozen waves, found no imaginary mode at its own wavevectors.", "The remaining notes are on the crystal's structure and ground state.", "At its size, the gap in r²SCAN is typically 20 to 40% too narrow, by our tests, and can be under half the real one."]}, "run_times": {"this_property": ["Drawing of randomly displaced supercells: 1 s on 4 vCPUs (AMD EPYC).", "r²SCAN single point, 44 runs: from 10 s (50 atoms, 6 k-points) to 51 s (50 atoms, 24 k-points) on 16 vCPUs (AMD EPYC), summing to 12 min.", "r²SCAN single point, 102 runs: from 22 s (30 atoms, 9 k-points) to 51 s (50 atoms, 4 k-points) on 4 vCPUs (AMD EPYC), summing to 59 min.", "r²SCAN DFPT permittivity and Born charges with their ground state (10 atoms, 121 k-points, 484-point k-mesh for the density and further k-points of its own for the field's response): 2.3 min on 16 vCPUs (AMD EPYC).", "phono3py and FourPhonon, phonon Boltzmann transport with three-phonon scattering and randomly sampled four-phonon processes, after a fit of force constants to given forces (10 atoms, 867 three-phonon q-points): 2.7 min on 16 vCPUs (Intel Xeon).", "Together these used 8.5 vCPU-hours."]}}